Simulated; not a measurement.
{"formula": "Ni2AlO2(BO3)", "space_group": "Pbam", "property": "dielectric response", "method": {"name": "r²SCAN+U (U = 2.4 eV on Ni) finite displacements for the vibrations and the Born charges, by forces and Berry phases, and HSE06 perturbation theory for the electronic permittivity, at 0 K, in its magnetic order", "program": "dft", "known_error": "In our tests of this method on magnetic insulators in which HSE06 gave a value, most of them with a U, the electronic permittivity was typically 5% from the measured one (12 crystals, whose mean errors reached 10%), and the static one typically 7% (15, many measured at room temperature, whose mean errors reached 21%)."}, "notes": ["Perturbation theory here doesn't take r²SCAN with spin, so the electronic permittivity is HSE06's, on the same structure.", "The indices and the reflectance, at normal incidence, hold well below the gap and above the vibrations, and the polarisability is by Clausius and Mossotti's relation. A single permittivity is a mean over directions, and the single index and the reflectance follow from the mean electronic permittivity. The principal indices are listed lowest first, and the birefringence is their spread.", "Tensors have x along a and y in the plane of a and b, and a Born tensor is that of the atom at its site's listed position, with a row for each direction of the field. An element's sites are numbered in the structure's order.", "The listed frequencies are harmonic, at Γ and transverse, with each degenerate set given once. Stability away from Γ wasn't calculated.", "The remaining notes are on the crystal's structure and ground state.", "In our tests on oxides of divalent Mn or Ni, the gap in r²SCAN with a U was mostly too narrow, by up to 1.8 eV.", "r²SCAN+U can choose the wrong magnetic order, or give one to a crystal that really has none."], "values": {"static_permittivity": 8.36, "electronic_permittivity": 3.6, "ionic_permittivity": 4.76, "refractive_index": 1.9, "principal_refractive_indices": [1.835, 1.913, 1.941], "birefringence": 0.106, "reflectance_below_the_gap": 0.096, "electronic_polarisability_Å3_per_formula_unit": 8.88, "static_permittivity_tensor": [[8.94, 0, 0], [0, 8.03, 0], [0, 0, 8.1]], "electronic_permittivity_tensor": [[3.77, 0, 0], [0, 3.66, 0], [0, 0, 3.37]], "born_charges_e": [{"site": "Ni1", "mean": 2.03, "tensor": [[2.28, -0.12, 0], [-0.02, 1.88, 0], [0, 0, 1.93]]}, {"site": "Ni2", "mean": 2.01, "tensor": [[1.8, 0.16, 0], [-0.05, 2.14, 0], [0, 0, 2.1]]}, {"site": "Ni3", "mean": 2.06, "tensor": [[2.16, -0.05, 0], [0.04, 2.05, 0], [0, 0, 1.97]]}, {"site": "Al", "mean": 3.12, "tensor": [[3.28, -0.05, 0], [-0.19, 2.9, 0], [0, 0, 3.17]]}, {"site": "B", "mean": 2.33, "tensor": [[3.2, -0.05, 0], [0.05, 3.0, 0], [0, 0, 0.79]]}, {"site": "O1", "mean": -1.87, "tensor": [[-1.93, -0.08, 0], [-0.1, -1.99, 0], [0, 0, -1.7]]}, {"site": "O2", "mean": -2.02, "tensor": [[-2.06, 0.12, 0], [0.16, -1.74, 0], [0, 0, -2.25]]}, {"site": "O3", "mean": -1.85, "tensor": [[-2.75, 0.03, 0], [0.04, -1.54, 0], [0, 0, -1.25]]}, {"site": "O4", "mean": -1.9, "tensor": [[-1.99, -0.51, 0], [-0.52, -2.35, 0], [0, 0, -1.35]]}, {"site": "O5", "mean": -1.89, "tensor": [[-1.96, 0.61, 0], [0.46, -2.33, 0], [0, 0, -1.39]]}], "infrared_active_frequencies_cm-1": [138, 140, 164, 175, 180, 189, 190, 218, 229, 230, 247, 269, 302, 308, 309, 313, 337, 339, 348, 353, 369, 380, 396, 399, 402, 427, 433, 480, 488, 529, 529, 539, 567, 595, 640, 652, 674, 686, 693, 695, 705, 965, 974, 1260, 1280, 1317, 1342], "permittivity_that_each_adds": [0.01, 0.0, 0.0, 0.0, 0.01, 0.02, 0.0, 0.0, 0.0, 0.02, 0.02, 0.0, 0.01, 0.02, 0.16, 0.69, 0.0, 0.26, 0.01, 0.41, 0.12, 0.01, 0.28, 0.19, 0.11, 0.54, 0.02, 0.08, 0.0, 0.48, 0.22, 0.43, 0.1, 0.0, 0.01, 0.01, 0.0, 0.1, 0.0, 0.02, 0.02, 0.0, 0.0, 0.14, 0.17, 0.03, 0.02], "other_optical_frequencies_cm-1": [76, 103, 117, 128, 147, 177, 180, 199, 203, 204, 214, 219, 222, 286, 286, 287, 304, 313, 327, 327, 334, 336, 336, 342, 352, 359, 366, 367, 390, 390, 394, 398, 414, 417, 443, 465, 520, 524, 526, 547, 591, 591, 620, 631, 651, 671, 684, 685, 685, 686, 694, 704, 966, 968, 1277, 1329, 1345, 1394], "highest_polar_longitudinal_frequency_cm-1": 1402}, "structure": {"cell": {"a": 9.232, "b": 12.014, "c": 2.891}, "sites": [["Ni", "2a", 0, 0, 0], ["Ni", "2d", 0, 0.5, 0.5], ["Ni", "4g", 0.0041, 0.2799, 0], ["Al", "4h", 0.2384, 0.8857, 0.5], ["B", "4h", 0.2328, 0.139, 0.5], ["O", "4g", 0.1147, 0.8569, 0], ["O", "4g", 0.1278, 0.4215, 0], ["O", "4h", 0.1192, 0.6402, 0.5], ["O", "4h", 0.1573, 0.0394, 0.5], ["O", "4h", 0.1611, 0.2397, 0.5]], "relaxed_in": "r²SCAN+U (U = 2.4 eV on Ni)", "starting_structure": "a calculated one from the Materials Project"}, "ground_state": {"method": "r²SCAN+U", "program": "dft", "energy_above_hull_meV_per_atom": 0, "magnetic_order": "antiferromagnetic"}, "notes_on_the_results": {"notes": ["Of the 4.76 that the ions add to the mean permittivity, 0.69 comes from the vibration at 313 cm⁻¹ (kinetic energy 58% O, 22% Ni and 16% B), 0.54 from that at 427 cm⁻¹ (57% O, 23% Al and 16% Ni) and 0.48 from that at 529 cm⁻¹ (67% O and 32% Al). The lowest vibration that adds 0.1 or more is at 309 cm⁻¹ (88% O), and adds 0.16. The polar vibrations' mean frequency, weighted by what each adds and taken over inverse squares, is 412 cm⁻¹. That leaves out those under 302 cm⁻¹, which together add only 0.09.", "The lowest optical vibration's kinetic energy is 60% Ni and 31% O, and the highest one's 70% B and 29% O.", "The structure's symmetry forbids piezoelectricity.", "For comparison, the crystal was relaxed again and calculated wholly in PBEsol, with a U of 6.2 eV on Ni. Its volume there is 0.2% larger. Its gap on the k-mesh is then 3.50 eV. That gives a mean electronic permittivity of 3.96 and a static one of 8.81, with the lowest vibration at 75 cm⁻¹. That relaxation, and any run in PBEsol with phonons or Berry phases, count in this record's times, but not in its values."]}, "run_times": {"this_property": ["r²SCAN+U finite-difference Γ-point phonons with their ground state (36 atoms, 28 k-points, spin-polarised): 11 min on 16 vCPUs (AMD EPYC).", "r²SCAN+U single point with Berry-phase polarisation, 37 runs (36 atoms, 48 k-points, spin-polarised): 14 to 56 s each on 16 vCPUs, summing to 16 min.", "HSE06 single point (36 atoms, 8 k-points, spin-polarised): 24 s on 16 vCPUs (AMD EPYC).", "HSE06 DFPT permittivity and Born charges with their ground state (36 atoms, 8 k-points, further k-points of its own for the field's response, spin-polarised): 5.2 min on 16 vCPUs (AMD EPYC).", "PBEsol+U single point (36 atoms, 28 k-points, spin-polarised): 23 s on 16 vCPUs (AMD EPYC).", "PBEsol+U single point (36 atoms, 120 k-points, spin-polarised): 4 s on one H100 GPU.", "PBEsol+U relaxation (36 atoms, 28 k-points, spin-polarised, 5 steps): 28 s on 4 vCPUs (AMD EPYC).", "PBEsol+U single point with band energies, 2 runs (36 atoms, 120 k-points, spin-polarised): 97 s (bands at 18 k-points) and 2.2 min (bands at 87 k-points) on 4 vCPUs.", "PBEsol+U DFPT Γ-point phonons, permittivity and Born charges with their ground state (36 atoms, 28 k-points, further k-points of its own for the field's response, spin-polarised): 2.4 min on 16 vCPUs (AMD EPYC).", "Together these used 9.8 vCPU-hours and 4 s of an H100."]}}